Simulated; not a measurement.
{"formula": "Sr2Sb3", "space_group": "P2_1/c", "property": "spin–orbit splittings at the band edges", "method": {"name": "r²SCAN with spin–orbit coupling", "program": "dft", "known_error": "In our tests on 11 semiconductors with no atom heavier than tellurium, r²SCAN's split-off energies were typically 5% under the measured ones (in Carrier and Wei, arXiv:cond-mat/0403409), while its gaps are usually too narrow, and its spin splittings have had only one test against measurement (Sakano et al., arXiv:1205.3005)."}, "notes": ["The bands, and so the gap, were made self-consistent with spin–orbit coupling, with no atom moved.", "The crystal has an inversion, which with time reversal keeps every level twofold, so no band's spins are split.", "Coordinates of k are in the reciprocal axes of the conventional cell."], "caution": "The crystal's structure or ground state is in some doubt; see the notes after the results.", "structure": {"cell": {"a": 6.687, "b": 12.99, "c": 15.247, "beta": 90.2}, "sites": [["Sr", "4e", 0.0084, 0.2223, 0.2434], ["Sr", "4e", 0.2466, 0.1266, 0.9949], ["Sr", "4e", 0.2535, 0.6239, 0.0047], ["Sr", "4e", 0.4894, 0.529, 0.2465], ["Sb", "4e", 0.0289, 0.0296, 0.6635], ["Sb", "4e", 0.0902, 0.546, 0.6548], ["Sb", "4e", 0.2346, 0.116, 0.423], ["Sb", "4e", 0.2642, 0.6326, 0.4274], ["Sb", "4e", 0.4194, 0.7041, 0.659], ["Sb", "4e", 0.4671, 0.2219, 0.6586]], "relaxed_in": "r²SCAN+rVV10", "starting_structure": "a calculated one from the Materials Project"}, "values": {"r²SCAN_gap_without_the_coupling_eV": 0.34, "r²SCAN_gap_with_the_coupling_eV": 0.32, "valence_top_at": "near k = (0.31, 0, 0)", "conduction_bottom_at": "near k = (0.23, 0.08, −0.46)", "valence_spin_splitting_meV": 0, "valence_spin_splitting_coefficient_α_eV_Å": 0, "conduction_spin_splitting_meV": 0, "conduction_spin_splitting_coefficient_α_eV_Å": 0}, "ground_state": {"method": "r²SCAN+rVV10", "program": "dft", "energy_above_hull_meV_per_atom": 0, "magnetic_order": "none"}, "notes_on_the_results": {"notes": ["Without the coupling, neither edge is a threefold level that lies clear of the other bands, so no split-off energy is given.", "The remaining notes are on the crystal's structure and ground state.", "An estimate puts this formula's other structure higher. It rests on a stored DFT result in the DFT code's r²SCAN, shifted by a fit to the scale of the DFT code's r²SCAN+rVV10. Only the shift depends on a structure that a learned potential relaxed.", "In r²SCAN+rVV10, a gap as narrow as this crystal's is often half the real one, or less."]}, "run_times": {"this_property": ["r²SCAN single point (40 atoms, 8 k-points): 45 s on 4 vCPUs (AMD EPYC).", "r²SCAN single point (40 atoms, 36 k-points): 50 s on 16 vCPUs (AMD EPYC).", "r²SCAN single point with band energies, 5 runs (40 atoms, 16 k-points): from 31 s (bands at 17 k-points) to 77 s (bands at 47 k-points) on 16 vCPUs (AMD EPYC), summing to 4.8 min.", "r²SCAN+SOC single point with band energies (40 atoms, 16 k-points, with a search for the band edges over many further k-points): 1.8 min on 16 vCPUs (AMD EPYC).", "Together these used 2.0 vCPU-hours."]}}